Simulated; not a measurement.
{"material": "amorphous In₅₄Sn₄₆ oxide", "nominal_atomic_percent": {"In": 19.78, "O": 63.37, "Sn": 16.85}, "how_its_cells_were_made": "The learned potential PET-MAD-S 1.6 cooled 6 melts of about 101 atoms (starting temperature 3500 to 4000 K) at 77 to 250 K/ps, with its pressure corrected to DFT's, to 45% of their starting temperature, and then to 300 K in a few ps. VASP, in r²SCAN+rVV10 without spin, then relaxed each glass's atoms and volume at 0 K. Springs kept the hot anions from pairing. So fast a quench leaves more disorder than a real glass has, and the composition may really crystallise or unmix.", "cell": "Number 3 of 6. One cell's values scatter about the glass's.", "atoms_in_the_cell": {"In": 20, "O": 64, "Sn": 17}, "structure": {"method": "A learned potential's quench, last relaxed in r²SCAN+rVV10 by our DFT code.", "cubic_cell_side_angstrom": 10.911, "positions_angstrom": {"In": [[6.64, 8.07, 3.5], [9.38, 4.4, 4.46], [9.12, 9.78, 0.86], [9.14, 10.36, 5.88], [5.15, 0.06, 1.71], [10.55, 4.4, 7.35], [6.62, 2.73, 7.06], [1.73, 4.42, 3.85], [7.38, 4.91, 1.82], [5.38, 8.36, 8.09], [4.75, 5.75, 5.09], [4.43, 2.14, 4.05], [1.19, 6.72, 10.2], [7.22, 2.56, 10.64], [6.07, 10.86, 5.68], [0.02, 7.22, 5.5], [8.83, 8.34, 8.48], [10.48, 1.09, 9.09], [2.64, 9.55, 10.36], [6.29, 7.51, 0.22]], "O": [[4.2, 10.05, 9.1], [7.91, 3.85, 5.9], [6.39, 0.64, 10.91], [2.65, 7.71, 0.43], [0.04, 3.36, 5.49], [2.47, 0.42, 7.13], [5.27, 8.81, 1.66], [4.42, 10.81, 3.88], [1.57, 10.76, 4.8], [5.38, 6.22, 1.74], [10.68, 6.0, 0.92], [6.1, 3.57, 1.15], [5.11, 6.73, 9.57], [5.11, 1.81, 5.93], [3.64, 4.27, 10.67], [2.68, 5.59, 5.36], [8.44, 1.66, 9.05], [4.42, 7.02, 6.86], [9.89, 0.19, 4.06], [8.93, 3.65, 0.5], [8.79, 0.83, 1.52], [9.18, 10.14, 9.76], [2.79, 1.67, 10.06], [7.26, 7.27, 7.72], [2.22, 8.74, 3.19], [0.84, 2.68, 7.95], [2.85, 5.34, 8.59], [4.47, 7.78, 4.03], [5.94, 0.93, 8.08], [3.74, 3.01, 8.11], [6.69, 6.52, 4.91], [7.71, 5.99, 0.06], [0.59, 0.62, 1.96], [8.97, 2.87, 3.12], [7.71, 9.95, 7.38], [1.05, 3.21, 2.13], [2.83, 5.6, 2.36], [0.15, 5.84, 3.8], [7.83, 1.18, 5.56], [6.27, 1.38, 2.92], [0.65, 6.19, 7.18], [1.94, 8.43, 6.04], [6.32, 3.55, 9.09], [4.87, 4.18, 3.66], [10.83, 8.86, 1.55], [8.11, 8.19, 1.82], [8.84, 4.78, 8.42], [9.36, 5.94, 5.94], [10.28, 8.8, 6.93], [10.23, 8.44, 4.02], [0.36, 2.1, 10.76], [10.08, 7.22, 9.64], [4.65, 9.59, 6.38], [6.8, 8.94, 9.68], [3.73, 2.35, 1.98], [7.38, 9.85, 4.29], [8.55, 5.85, 3.11], [10.75, 0.45, 6.96], [5.65, 4.78, 6.95], [2.47, 2.61, 4.74], [3.14, 10.72, 1.1], [0.96, 10.4, 9.38], [0.54, 4.76, 9.66], [2.02, 8.09, 8.66]], "Sn": [[10.21, 2.38, 1.56], [1.16, 9.68, 7.52], [8.1, 1.02, 3.52], [4.83, 4.85, 8.91], [3.95, 1.02, 8.38], [3.32, 9.44, 4.82], [0.53, 9.97, 3.23], [2.12, 1.58, 1.09], [3.59, 7.5, 2.2], [1.23, 1.67, 5.97], [2.54, 6.66, 7.12], [4.31, 4.35, 1.67], [7.28, 10.85, 9.2], [10.0, 7.11, 2.42], [7.5, 5.69, 6.63], [9.45, 5.36, 10.25], [2.14, 3.5, 9.35]]}}, "density": {"method": "The volume that VASP's r²SCAN+rVV10 gave after the learned potential's quench.", "known_error": "It was 4% from the measured density (root mean square) in 45 oxide glasses and dense films.", "g_per_cm3": 6.82}, "thermal_conductivity": {"method": "Calculated by the harmonic theory of Allen and Feldman, in r²SCAN+rVV10 without spin, by our plane-wave PAW DFT code. That relaxed the cell's atoms again at its volume, to 0.003 eV/Å, and found its force constants by perturbation theory, at 500 eV and Γ. They were interpolated to 4×4×4 wavevectors, with the long-ranged forces of the Born charges. A mode's diffusivity sums its couplings to the others by the heat flux, and we gave that sum's delta function a Gaussian's standard deviation of 1 meV, which is four spacings of the lower half of the modes. The modes have Bose–Einstein statistics, and the structure is frozen at every temperature. Anharmonicity, the long free paths of sound waves, any electrons' heat and a film's interfaces are left out.", "known_error": "It usually reads low, and it failed its check on films. For about 55 bulk oxide glasses at room temperature, it gave a median 0.8 of the measured value, and 0.65 to 1.1 for eight in ten. About a quarter of those were measured as diffusivities, which we multiplied by our own heat capacities. For 19 oxide and nitride films the median was 0.8 too, but that range was 0.5 to 1.6, and it predicted the changes between one laboratory's films no better than assuming none. In–Zn and In–Ga–Zn oxides read 0.45 to 0.75, and no oxide of Hf or Zr could be checked. Other temperatures are nearly unchecked, and the cold values can be much lower still, as Si₃N₄'s was at 100 K.", "at_300_k_w_per_m_k": 0.825, "along_x_y_and_z_at_300_k_w_per_m_k": [0.798, 0.874, 0.802], "by_temperature_w_per_m_k": {"100 K": 0.456, "150 K": 0.603, "200 K": 0.705, "250 K": 0.775, "300 K": 0.825, "400 K": 0.884, "500 K": 0.917, "600 K": 0.936}}, "dielectric_response": {"method": "Perturbation theory in r²SCAN+rVV10 by our DFT code, on a shifted 2×2×2 mesh, with the ions' part from the harmonic modes at Γ. One soft mode can dominate that part in a cell.", "known_error": "These weren't themselves checked against measurements. In 356 oxide cells both constants were a median 2% above those of a method in VASP, whose static constant erred by about 25% against measured oxides. That one was 1.6 to 1.8 times too high for five of nine films with much La or Zr, and only 0.4 to 0.6 of the four highest measured constants, those of Nb₂O₅, SrTa₂O₆, LaLuO₃ and a bismuth borate.", "electronic_dielectric_constant": 4.45, "static_dielectric_constant": 17.8, "mean_born_charges_e": {"In": 3.34, "O": -2.14, "Sn": 4.11}}, "notes_on_the_results": {"remarks": ["1 of the 6 melts showed Bragg peaks at first, and ended amorphous only when cooled again, faster."]}, "run_times": ["r²SCAN+rVV10 relaxation, perturbation theory with a field and Allen–Feldman sums in our DFT code (101 atoms): 644 s on 16 vCPUs (AMD EPYC)."]}